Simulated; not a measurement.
{"formula": "ZnC4N6", "space_group": "Pnma", "property": "quasiparticle band gap", "method": {"name": "G₀W₀ from r²SCAN, without phonons or spin–orbit coupling, but for the values that name the coupling", "program": "dft", "known_error": "In our tests on 11 crystals to which it gave over 7 eV, G₀W₀ from r²SCAN missed the measured band gap by 0.45 eV on average and by up to 0.9, and was too wide in all five oxides and too narrow in three of four fluorides."}, "notes": ["The quasiparticles' weights and the gaps between the same states are interpolated between the mesh's points, where other states can leak into them, and so are only rough.", "For the gap with spin–orbit coupling, each band edge is moved as the coupling moves it in r²SCAN.", "Excitons absorb light below this gap: by some tens of meV in a covalent semiconductor, by up to several tenths of an eV in an oxide, and by 1 to 4 eV where molecular ions or separate groups, such as NO₂⁻ or VO₄³⁻, hold them.", "The DFT code gives the quasiparticle levels, and our own scripts extrapolate them in plane waves and k-points and interpolate them onto a denser mesh of k-points.", "Coordinates of k are in the reciprocal axes of the conventional cell."], "structure": {"cell": {"a": 7.66, "b": 7.6, "c": 11.33}, "sites": [["Zn", "4c", 0.2162, 0.25, 0.1558], ["C", "4c", 0.0641, 0.25, 0.478], ["C", "4c", 0.3625, 0.25, 0.4724], ["C", "8d", 0.2259, 0.1007, 0.7755], ["N", "4c", 0.004, 0.25, 0.0649], ["N", "4c", 0.1613, 0.25, 0.8039], ["N", "4c", 0.2154, 0.25, 0.5259], ["N", "4c", 0.4187, 0.25, 0.0525], ["N", "8d", 0.226, 0.0425, 0.2569]], "relaxed_in": "r²SCAN+rVV10", "starting_structure": "a measured one from the Crystallography Open Database"}, "values": {"band_gap_eV": 7.69, "gap_type": "indirect", "valence_top_at": "zone-boundary point k = (0, 0.5, 0.5)", "conduction_bottom_at": "Γ", "least_direct_gap_eV": 7.81, "least_direct_gap_at": "Γ", "numerical_error_eV": 0.07, "quasiparticle_weight_at_valence_top": 0.8, "quasiparticle_weight_at_conduction_bottom": 0.85, "gap_between_the_same_states_in_r²SCAN_eV": 5.43, "gap_between_the_same_states_with_bare_exchange_eV": 13.0, "band_gap_with_spin_orbit_eV": 7.69, "least_direct_gap_with_spin_orbit_eV": 7.81}, "ground_state": {"method": "r²SCAN+rVV10", "program": "dft", "energy_above_hull_meV_per_atom": 293, "band_gap_eV": 5.13, "magnetic_order": "none"}, "notes_on_the_results": {"notes": ["G₀W₀ starts from r²SCAN without rVV10, whose gap on this structure is 5.15 eV.", "In r²SCAN+rVV10 the conduction-band bottom lies elsewhere, at a point near k = (0.45, 0.03, 0.06). G₀W₀ puts the band there 0.23 eV above its own bottom.", "On 8 k-points, with the screening and the empty bands cut off at 100 eV, G₀W₀'s gap is an unconverged 7.30 eV. Extrapolating the mesh, from 4 and 8 points, changes that by −0.01 eV. Extrapolating the basis, by runs with harder PAW files and cutoffs of up to 260 eV on a coarser mesh, and by a remainder that is fitted to higher cutoffs in small cells, changes it by +0.40 eV. An edge lies between the mesh's points, where the correction is interpolated. The numerical error is about ±0.07 eV, mostly from the basis.", "Spin–orbit coupling changes r²SCAN's gap by under 0.02 eV."]}, "run_times": {"this_property": ["G₀W₀@r²SCAN quasiparticle energies with their ground state, 3 runs (44 atoms): from 33 s (8 k-points, 1,614 bands, 100 eV screening cutoff) to 71 s (1 k-point, 3,306 bands, 165 eV screening cutoff) on 16 vCPUs, summing to 2.7 min.", "G₀W₀@r²SCAN quasiparticle energies with their ground state, 2 runs (44 atoms, 1 k-point): 61 s (1,614 bands, 100 eV screening cutoff) and 1.9 min (1,743 bands, 105 eV screening cutoff) on 4 vCPUs (Intel Xeon).", "G₀W₀@r²SCAN quasiparticle energies with their ground state (44 atoms, 1 k-point, 6,410 bands, 260 eV screening cutoff): 78 s on 60 vCPUs (Intel Xeon).", "r²SCAN+rVV10 single point with band energies, 2 runs (44 atoms, 18 k-points): 5 s (bands at 2 k-points) and 14 s (bands at 1 k-point) on 16 vCPUs.", "r²SCAN single point (44 atoms, 18 k-points): 22 s on 4 vCPUs (AMD EPYC).", "r²SCAN single point (44 atoms, 72 k-points): 15 s on 16 vCPUs (AMD EPYC).", "r²SCAN single point with band energies, 3 runs (44 atoms, 18 k-points): from 11 s (bands at 6 k-points) to 41 s (bands at 56 k-points) on 16 vCPUs, summing to 70 s.", "r²SCAN single point with band energies (44 atoms, 18 k-points, bands at 2 k-points): 34 s on 4 vCPUs (Intel Xeon).", "r²SCAN+SOC single point with band energies (44 atoms, 18 k-points, with a search for the band edges over many further k-points): 29 s on 16 vCPUs (AMD EPYC).", "Together these used 2.9 vCPU-hours."]}}